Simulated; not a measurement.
{"material": "amorphous InGaZnO₄", "defect": "N in place of O", "method": "These results are calculated by density functional theory, in the hybrid HSE06 unless a key names another functional. The film is modelled by 6 periodic cells, with no surface, which were chosen from 8 for a low energy and a wide gap. First the learned potential PET-MAD-S 1.6 quenched them from the melt at about 60 K/ps, with springs to keep hot anions from pairing. r²SCAN then aged each by keeping whichever of over 100 local disturbances lowered it, and r²SCAN+rVV10 relaxed it to zero stress. Plain r²SCAN then relaxed its atoms once more. Each site is a random O atom of a cell. The film only relaxes about the defect, and isn't melted or annealed with it, so an impurity that was there during growth may be bonded otherwise. Our plane-wave PAW DFT code relaxed each charge at fixed volume and spin, first in r²SCAN (500 eV) from distorted starts and from the neighbouring charges' structures, and then in HSE06 (450 eV) from the best of those, at the k-point (¼, ¼, ¼), with Γ too for the band edges. Spin–orbit coupling and zero-point motion are left out. Charged cells have Kumagai and Oba's correction, and vertical levels that of Gake et al., both in our own code, with the film's dielectric constants from perturbation theory in r²SCAN, at Γ in one to three of its cells.", "known_error": "In our tests, mostly on vacancies, H and main-group guests in oxides and nitrides, a site's thermodynamic level in HSE06 moved by 0.05 eV in VASP at the same structures (root mean square), by 0.2 in a cell four times as large, and by 0.2 with 60% more starts, which moved a mean of six sites by 0.1. Most hardly moved, and a few by 1 eV or more. Those starts moved HSE06's vertical levels by 0.4 eV, and formation energies in both HSE06 and r²SCAN by 0.2, apart from two sites in Si₃N₄. Where we compared them, HSE06's gaps of such cells lay from about 1.5 eV under measured ones (SiO₂ and AlN) to about 1 over (Nb₂O₅), so whether a level near an edge is in a real film's gap isn't settled.", "check_against_measurements": "In HSE06, eleven vertical levels in amorphous oxides were 0.9 eV from measured absorption, photoemission and detrapping energies (root mean square), which misses our bar of 0.6, though an absorption also has the attraction that these leave out. The error in a change was 1.2 eV, against 2.1 for predicting none. HSE06's thermodynamic levels in two silicate glasses failed against redox potentials in melts: under 80% of pairs were in order, and changes were worse than predicting none. A melt compensates each charge and these cells don't, and the errors follow the defect's charge, by about 1 eV for each unit.", "definitions": "A level is the Fermi level at which two relaxed charges are equal in energy, whatever barrier lies between them. A vertical level keeps the atoms of its first charge, and has no attraction between electron and hole. Each method's edges are its own highest filled and lowest empty levels of the same cell with nothing added. They can be tail states, and they and the film's own traps can lie on the miscoordinated atoms that a fast quench leaves. U is the level at which a charge gains an electron less that at which it loses one. It is given only at sites where every carrier is on or beside the defect, so its mean needn't be the difference of the mean levels. A carrier counts as spread if under about half of it lies in a sphere of 15 atoms' volume. So small a cell can't hold a shallow, hydrogen-like state. A state with no unpaired electron is spin-restricted. Each method has its own state of each charge, which is the lowest that it found, except that one with a spread carrier has to be 0.7 eV lower to count, and one with a carrier trapped elsewhere 0.5 eV. Charges that weren't tried can be lower, as the film itself can trap further carriers. A bond is any contact within 0.45 Å of the covalent radii's sum that no third atom bridges at over 80°. Formation energies have the Fermi level at the method's own valence edge, and exchange atoms with N₂ molecules and O₂ molecules. They leave out what the glass itself gained, where undoing the defect shows a gain. An atom's spin or share is that in its Voronoi cell.", "charges_tried": ["+1", "0", "−1"], "site": "3 of 6", "place_angstrom": [3.35, 2.34, 3.22], "bonds_of_the_O_that_was_there_in_r2scan": "Ga at 1.89, Ga at 1.96, In at 2.22, In at 2.26 Å", "the_host_cells_atoms_by_number_of_bonds_in_r2scan": {"Ga": {"4": 9, "5": 6}, "In": {"5": 5, "6": 10}, "O": {"3": 24, "4": 36}, "Zn": {"4": 10, "5": 5}}, "structure_before_relaxing_made_from_the_r2scan_host": {"lattice_angstrom": [[11.193, -0.262, -0.136], [-0.263, 10.803, -0.078], [-0.131, -0.079, 10.673]], "positions_angstrom": {"Ga1": [0.13, 7.38, 0.63], "Ga2": [2.57, 9.74, 6.59], "Ga3": [3.86, 1.04, 4.49], "Ga4": [5.54, 6.13, 0.78], "Ga5": [6.96, 1.76, 7.5], "Ga6": [9.32, 9.32, 11.38], "Ga7": [7.17, 3.53, 2.09], "Ga8": [4.3, 9.15, 3.38], "Ga9": [9.48, 0.46, 6.67], "Ga10": [1.56, 3.1, 3.45], "Ga11": [9.74, 8.74, 3.86], "Ga12": [3.21, 8.13, 0.65], "Ga13": [6.94, 7.1, 3.56], "Ga14": [5.36, 2.3, 10.32], "Ga15": [8.97, 8.47, 6.85], "In16": [2.09, 1.77, 6.79], "In17": [7.76, 2.2, 4.61], "In18": [4.68, 3.79, 7.03], "In19": [1.55, 6.71, 3.29], "In20": [4.29, 6.9, 5.77], "In21": [10.52, 3.91, 1.05], "In22": [4.56, 4.21, 3.6], "In23": [0.8, 10.43, 9.0], "In24": [10.08, 5.67, 8.34], "In25": [3.47, 1.12, 1.37], "In26": [7.38, 5.16, 6.05], "In27": [1.71, 4.87, 6.41], "In28": [4.36, 10.01, 8.98], "In29": [6.05, 9.75, 5.97], "In30": [10.47, 2.58, 8.89], "O31": [6.67, 5.79, 10.16], "O32": [5.87, 8.57, 9.52], "O33": [6.16, 5.68, 4.44], "O34": [0.9, 1.2, 2.87], "O35": [2.98, 0.22, 8.07], "O36": [9.38, 7.53, 10.98], "O37": [10.04, 7.03, 6.79], "O38": [8.85, 4.21, 4.88], "O39": [2.71, 8.86, 9.72], "O40": [5.22, -0.16, 4.45], "O41": [5.42, 5.82, 7.2], "O42": [2.51, 4.77, 2.8], "O43": [8.6, 4.72, 1.95], "O44": [3.66, 4.84, 5.39], "O45": [9.15, 9.92, 8.02], "O46": [8.77, 7.16, 3.83], "O47": [5.62, 4.69, 1.85], "O48": [3.22, 7.77, 4.12], "O49": [0.42, 6.83, 9.6], "O50": [-0.2, 3.56, 3.12], "O51": [8.77, 1.85, 7.92], "O52": [-0.13, 6.12, 1.99], "O53": [9.45, 4.27, 9.84], "O54": [0.45, 5.91, 4.91], "O55": [8.03, 5.49, 7.95], "O56": [7.86, 10.2, 0.2], "O57": [9.86, 1.55, 5.19], "O58": [4.2, 8.91, 6.79], "O59": [9.37, 9.59, 5.44], "O60": [5.9, 2.95, 8.68], "O61": [3.92, 3.08, 0.32], "O62": [7.15, 2.77, 0.35], "O63": [11.04, 4.04, 7.35], "O64": [5.83, 8.32, 4.36], "O65": [7.58, 0.6, 5.98], "O66": [0.3, 1.29, 7.91], "O67": [6.65, 3.17, 6.26], "O68": [9.58, 9.92, 2.47], "O69": [3.78, 6.37, 0.36], "O70": [10.19, 1.86, 0.18], "O71": [6.25, 0.13, 8.1], "O72": [2.97, 10.47, 2.74], "O73": [1.63, 8.0, 1.54], "O74": [8.46, 1.89, 2.61], "O75": [1.28, 3.08, 5.32], "O76": [-0.26, 9.97, 10.75], "O77": [1.03, 9.05, 7.35], "O78": [1.89, 1.07, 10.51], "O79": [2.33, 6.77, 6.89], "O80": [4.07, 2.02, 6.03], "O81": [2.71, 3.54, 7.93], "O82": [0.37, 8.59, 4.12], "O83": [4.63, 8.82, 1.57], "O84": [7.16, 8.22, 7.02], "O85": [6.14, 2.79, 3.45], "O86": [6.78, 7.31, 1.72], "O87": [5.08, 0.62, 0.07], "O88": [1.14, 3.99, 0.0], "O89": [2.34, 0.1, 5.33], "Zn90": [9.83, 5.36, 3.58], "Zn91": [2.28, 2.82, 9.67], "Zn92": [7.39, 9.79, 8.87], "Zn93": [10.49, 3.36, 5.53], "Zn94": [0.44, 1.03, 1.0], "Zn95": [2.74, 4.76, 0.84], "Zn96": [8.29, 6.26, 0.84], "Zn97": [6.44, 6.92, 8.48], "Zn98": [6.34, 9.05, 0.74], "Zn99": [7.48, 4.16, 9.4], "Zn100": [1.2, 10.24, 3.52], "Zn101": [8.39, 1.27, 0.77], "Zn102": [10.22, 1.29, 3.25], "Zn103": [0.48, 7.66, 5.94], "Zn104": [1.86, 7.53, 8.55], "N105": [3.35, 2.34, 3.22]}}, "gap_in_hse06_ev": 2.7, "gap_in_r2scan_ev": 1.5, "levels": [{"charges": "+1/0", "above_valence_edge_in_hse06_ev": 1.85, "below_conduction_edge_in_hse06_ev": 0.85, "above_valence_edge_in_r2scan_ev": 0.72}, {"charges": "0/−1", "above_valence_edge_in_hse06_ev": 1.16, "below_conduction_edge_in_hse06_ev": 1.54, "above_valence_edge_in_r2scan_ev": 0.43}, {"charges": "+1/−1", "above_valence_edge_in_hse06_ev": 1.51, "below_conduction_edge_in_hse06_ev": 1.19, "above_valence_edge_in_r2scan_ev": 0.58}], "vertical_levels": [{"from_charge": "0", "to_charge": "−1", "above_valence_edge_in_hse06_ev": 2.55, "below_conduction_edge_in_hse06_ev": 0.16}, {"from_charge": "−1", "to_charge": "0", "above_valence_edge_in_hse06_ev": 0.18, "below_conduction_edge_in_hse06_ev": 2.53}], "u_by_charge_in_hse06_ev": {"0": -0.69}, "states_in_hse06": [{"charge": "+1", "unpaired_electrons": 0, "carriers": "on or beside the defect", "lowest_of_the_charges_tried_at_fermi_levels": "below 1.51 eV", "formation_energy_in_hse06_ev": 2.91, "formation_energy_in_r2scan_ev": 3.92, "correction_included_in_hse06_ev": 0.13, "bonds_of_the_added_N": "O at 1.49, Ga at 1.94, Ga at 1.97, In at 2.15 Å", "new_bonds_between_anions": ["O34–N105 at 1.49 Å"], "other_minima": [{"uncorrected_energy_over_this_in_hse06_ev": 1.28, "unpaired_electrons": 2, "carriers": "some trapped elsewhere in the film"}], "unpaired_electrons_tried_in_either_method": [0, 2], "starts": {"HSE06": 2, "r²SCAN": 13}, "largest_force_ev_per_angstrom": 0.015, "relaxed_positions_of_atoms_that_moved_over_0.15_angstrom": {"Ga1": [0.14, 7.18, 0.72], "Ga3": [3.67, 1.02, 4.49], "Ga4": [5.48, 6.44, 0.83], "Ga7": [7.09, 3.66, 2.03], "Ga8": [4.46, 9.04, 3.28], "Ga10": [1.61, 3.32, 3.54], "Ga11": [9.89, 8.78, 3.88], "Ga12": [3.15, 8.27, 0.78], "Ga13": [7.1, 7.24, 3.55], "In20": [4.21, 6.89, 5.95], "In22": [4.72, 4.55, 3.68], "In25": [3.53, 1.0, 1.24], "O33": [6.2, 5.94, 4.53], "O34": [1.35, 0.87, 2.81], "O36": [9.5, 7.52, 11.13], "O40": [4.98, -0.18, 4.37], "O42": [2.66, 4.74, 2.87], "O46": [8.91, 7.22, 3.89], "O47": [5.64, 4.95, 1.89], "O48": [3.41, 7.66, 4.11], "O50": [-0.1, 3.16, 2.95], "O52": [-0.07, 5.94, 2.11], "O64": [6.15, 8.67, 4.09], "O68": [9.84, 10.01, 2.5], "O72": [3.1, 9.92, 2.17], "O73": [1.57, 7.88, 1.63], "O80": [3.94, 2.1, 5.91], "O82": [0.46, 8.47, 4.19], "O83": [4.86, 8.33, 1.52], "O84": [7.11, 8.15, 6.84], "O85": [6.03, 2.94, 3.4], "O86": [7.07, 7.38, 1.72], "O89": [2.27, -0.03, 5.28], "Zn98": [6.5, 9.03, 0.73], "Zn100": [1.5, 9.84, 3.34], "N105": [2.56, 1.72, 3.02]}}, {"charge": "0", "unpaired_electrons": 1, "carriers": "on or beside the defect", "formation_energy_in_hse06_ev": 4.76, "formation_energy_in_r2scan_ev": 4.64, "bonds_of_the_added_N": "Ga at 1.90, Ga at 1.95, In at 2.15 Å", "atoms_with_most_spin": [{"atom": "N105", "spin": 0.78}], "other_minima": [{"uncorrected_energy_over_this_in_hse06_ev": 0.08, "unpaired_electrons": 1}], "unpaired_electrons_tried_in_either_method": [1], "starts": {"HSE06": 2, "r²SCAN": 14}, "largest_force_ev_per_angstrom": 0.014, "relaxed_positions_of_atoms_that_moved_over_0.15_angstrom": {"Ga3": [3.92, 1.14, 4.61], "Ga9": [9.33, 0.42, 6.58], "In22": [4.61, 4.37, 3.63], "O64": [5.91, 8.45, 4.23], "O66": [0.4, 1.35, 8.04], "O72": [2.89, 10.24, 2.55], "N105": [3.24, 2.18, 3.17]}}, {"charge": "−1", "unpaired_electrons": 0, "lowest_of_the_charges_tried_at_fermi_levels": "above 1.51 eV", "formation_energy_in_hse06_ev": 5.92, "formation_energy_in_r2scan_ev": 5.07, "correction_included_in_hse06_ev": 0.15, "bonds_of_the_added_N": "Ga at 1.87, Ga at 1.91, In at 2.13, In at 2.18 Å", "unpaired_electrons_tried_in_either_method": [0], "starts": {"HSE06": 1, "r²SCAN": 10}, "largest_force_ev_per_angstrom": 0.021, "relaxed_positions_of_atoms_that_moved_over_0.15_angstrom": {"Ga3": [3.87, 1.19, 4.59], "Ga9": [9.33, 0.41, 6.6], "O33": [6.09, 5.87, 4.53], "O40": [5.06, -0.15, 4.48], "O64": [6.01, 8.58, 4.12], "O66": [0.42, 1.34, 8.07], "O72": [2.89, 10.21, 2.5], "O80": [4.12, 2.0, 6.21]}}]}